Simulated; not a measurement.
{"fragment": "CH2N", "formula": "CH2N", "face": "C54-TiSi₂(131)", "about": "Part of a network of reactions for the thermal atomic layer deposition of TiSi2 on itself. The slab was cut from the crystal at rev-vdW-DF2's lattice (a = 4.805, b = 8.267, c = 8.541 Å), and is 7.5 Å thick, with its lowest 50% of atoms held and Si and Ti outermost. In rev-vdW-DF2 its surface energy is 10% above that of the lowest face that was tried, (111), at chemical potentials midway between those of the film's equilibria with its two neighbouring solids. In rev-vdW-DF2's tests of this slab with Cl, CO and an adatom, a finer k-mesh than the energies' moved an energy of adsorption by up to 0.01 eV (0.8%), a wider cell (where the site was the same) by 0.008 eV (0.5%), and more held layers by 0.01 eV (0.7%), where the percentages are of those energies' mean size. By rev-vdW-DF2's static energies this ending would take up more Si even at the film's Si-poor limit, so a lone fragment here binds to a face that would probably be partly covered. The film is taken to be this form of the crystal, though it may grow in another, or be amorphous.", "method": "Plane-wave PAW DFT. rev-vdW-DF2 made the structures and vibrations, from starts that learned potentials proposed, and r²SCAN+rVV10, optB88-vdW and RPBE are single points on those structures. optB88-vdW is close kin to rev-vdW-DF2, so their agreement shows little, and RPBE has no dispersion, so it binds large fragments too weakly. A star marks what is adsorbed. Each fragment is alone in its cell on a clean face, where a film that grows is crowded and rough. Energies are electronic, with no zero-point energy unless they say so. The slab is Ti24Si48, with its lowest 36 atoms held, in a cell of 1.11 nm² by 22.5 Å, with a dipole correction. Its k-mesh is 2×2 shifted for structures and 3×3 shifted for energies, which are extrapolated from a Gaussian smearing of 0.2 eV. Each energy had a search for lower electronic states. rev-vdW-DF2's also tested for a magnet, and the other methods have spin only where it found one. Free molecules and solids were relaxed in rev-vdW-DF2 too, in cells and meshes of their own, and each method has one cutoff for them and the slab. Atoms count as bonded within 1.22 times the sum of their covalent radii plus 0.1 Å, and hollows of different stacking aren't told apart. Wavenumbers are with the slab held still, so by the reduced mass the stretch of a bond to one of its atoms is too low, by up to about half where that atom is much the lighter.", "search": "The learned potential PET-MAD relaxed 40 starts, which were made by docking it at random sites. It then tried 16 changes to the lowest. Another learned potential relaxed 96 more starts. DFT relaxed 3 of the proposed structures.", "known_errors": ["Against 9 binding energies of H, O and small molecules on Ru, Rh and Ir, derived from measurements, the mean absolute error was 0.33 eV (29% of the mean size) in rev-vdW-DF2, 0.49 (43%) in r²SCAN+rVV10, 0.33 (29%) in optB88-vdW and 0.29 (25%) in RPBE. In rev-vdW-DF2, all of them were too strong. RPBE's error is mostly that of NH₃ and two alkanes, which it binds too weakly or not at all. In rev-vdW-DF2, 7 differences between them of over 0.2 eV (0.61 on average) were 25% off, and 100% had the right sign. So rev-vdW-DF2 missed our pass mark (0.2 eV and 25%, with differences under 50% off and 85% right in sign). Trends between faces are barely tested. No measured case had a halogen, a precursor or a large ligand, or was on Mo or a compound.", "A random 75 early fragments were searched again, about three times as hard and from another seed. In rev-vdW-DF2 that found a state over 0.1 eV lower (3% of a mean formation energy) in 6 of them, by at most 0.8 eV. The larger ones among them had had about 50 to 65 starts on PET-MAD, where later ones have 112."], "formation_energy_eV": {"reaction": "CH4(g) + NH3(g) → CH2N* + 2.5 H2(g)", "rev-vdW-DF2": 0.16, "r²SCAN+rVV10": 0.3, "optB88-vdW": 0.07, "RPBE": 0.97, "range": "0.90 eV, 240% of their mean size (0.23 eV without RPBE)", "signs": "agree"}, "in_rev-vdW-DF2": {"bonded": "C to 1 Ti; N to 1 Si and 2 Ti", "bonds_to_the_slab_Å": {"C1–Ti(s)": [2.19], "N4–Si(s)": [1.76], "N4–Ti(s)": [2.02, 2.22]}, "own_bonds_Å": {"C1–H2": 1.1, "C1–H3": 1.1, "C1–N4": 1.4}, "bader_charge_e": -1.5, "bader_charges_e": {"C1": 0.11, "H2": 0.03, "H3": 0.02, "N4": -1.66}, "work_function_eV": {"clean": 4.38, "with_it": 4.37}, "d_band_centre_of_the_bonded_atoms_when_clean_eV": 1.09, "largest_move_of_a_slab_atom_Å": 0.18, "wavenumbers_cm-1": "171 274 404 417 491 539 776 1111 1182 1415 2962 3046", "poses_and_their_eV_above_it_on_the_structures_mesh": [["C to 1 Ti; N to 1 Si and 2 Ti", 0.0], ["C to 1 Ti; N to 1 Si and 2 Ti", 0.17], ["C to 1 Ti; N to 2 Si and 1 Ti", 0.36]], "structure_Å": "C1 0.00 0.00 1.93; H2 -0.77 -0.56 2.48; H3 0.61 0.68 2.54; N4 0.64 -0.71 0.92; Ti(s) -0.69 0.82 0.02; Ti(s) 0.22 -2.03 -0.56; Si(s) 1.99 -0.17 -0.08"}, "run_times": ["a search for a fragment's poses with the learned potential PET-MAD (76 atoms): 251 s on 16 vCPUs (Intel Xeon).", "relaxations with a learned potential, and not DFT (76 atoms): 14 s on one shared H100.", "rev-vdW-DF2 relaxation of a slab, 4 runs (72 to 76 atoms): 31 to 136 s each on 16 vCPUs (AMD EPYC, Intel Xeon).", "rev-vdW-DF2 single point on a slab, with a search for lower electronic states, 3 runs (72 to 76 atoms): 17 to 199 s each on 16 vCPUs (AMD EPYC, Intel Xeon).", "r²SCAN+rVV10 single point on a slab, with a search for lower electronic states, 2 runs (72 to 76 atoms): 97 to 107 s each on 16 vCPUs (AMD EPYC).", "optB88-vdW single point on a slab, with a search for lower electronic states, 2 runs (72 to 76 atoms): 29 to 41 s each on 16 vCPUs (AMD EPYC).", "RPBE single point on a slab, with a search for lower electronic states, 2 runs (72 to 76 atoms): 38 to 46 s each on 16 vCPUs (Intel Xeon).", "rev-vdW-DF2 force constants of an adsorbate by finite differences in the DFT code (76 atoms): 198 s on 16 vCPUs (AMD EPYC)."]}